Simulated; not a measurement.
{"formula": "MnAl2Si", "space_group": "P6_3/mmc", "property": "optical response and colour of a metal", "method": {"name": "r²SCAN", "program": "dft", "known_error": "In our tests on 21 metals, its reflectance near 633 nm missed the measured one by 4 percentage points in the median, but by 19 to 28 in copper, TiN and AuAl₂, and in an earlier test by 38 in VN."}, "notes": ["The spectrum is that of independent particles, without local fields or spin–orbit coupling. The free electrons' damping isn't calculated, but taken as 0.1 eV. The transitions between bands are smeared by 0.1 eV, and their lifetimes, which would smooth peaks and dips, are left out.", "A reflectance is a flat surface's at normal incidence, and the colour is that of its mirror reflection in daylight. They and ε are means over polarisations. The film is free-standing and has that mean ε, and the sunlight is AM1.5G. The sphere is far smaller than the wavelength, and a value for a range is a mean over photon energy. The dip is the lowest clear local minimum from 390 to 750 nm, and its place is only rough.", "These are the figures of the magnetic order that is given, and can change much with that order. The plasma energy and colour can be far off if the moments are false. Its magnetic order, with its orbitals, has less symmetry than the structure, and so adds to any difference between polarisations. Domains, or warmth, would average that part out.", "The lowest plasmon is taken as the first energy at which ε₁ rises through zero with an ε₂ under 2, or under 5 if that zero is sharp. The strongest peak of energy loss can lie far higher. Over 8 eV ε₁ often grazes zero, so the plasmon can be many eV wide, and another zero could have counted. Its energy hasn't been tested against measurement.", "The remaining notes are on the crystal's structure and ground state.", "r²SCAN can give a metal moments that are too large, or that the real one lacks, and can choose the wrong order."], "caution": "The crystal's structure or ground state is in some doubt; see the notes after the results.", "structure": {"cell": {"a": 3.983, "c": 7.944}, "sites": [["Mn", "2c", "1/3", "2/3", 0.25], ["Al", "4f", "1/3", "2/3", 0.5798], ["Si", "2b", 0, 0, 0.25]], "relaxed_in": "r²SCAN", "starting_structure": "a calculated one from the Alexandria database"}, "values": {"unscreened_plasma_energy_of_free_electrons_eV": 3.08, "polarisation_of_plasmon_and_onset": "across c", "lowest_plasmon_eV": 19.46, "interband_onset_eV": null, "reflectance_percent": {"450 nm": 41, "550 nm": 37, "633 nm": 37, "650 nm": 37}, "permittivity_at_633_nm": {"ε1": 10, "ε2": 9.0}, "dip_in_reflectance": {"wavelength_nm": 540, "reflectance_percent": 37}, "interband_ε2": {"0.5 eV": 39, "0.75 eV": 26, "1 eV": 20, "1.25 eV": 14, "1.5 eV": 10, "2 eV": 8.9, "3 eV": 12, "5 eV": 24}, "colour_CIELAB": {"L*": 68, "a*": 2, "b*": -4, "C*": 5}, "sunlight_absorbed_by_an_opaque_piece_percent": 56, "daylight_through_a_10_nm_film_percent": 40, "width_of_hyperbolic_range_eV": null, "absorption_of_a_small_sphere_in_water_um2_per_um3": {"400 to 700 nm": 6.9, "700 to 1350 nm": 6.0}, "mean_interband_ε2_from_800_to_2500_nm": 20}, "ground_state": {"method": "r²SCAN", "program": "dft", "energy_above_hull_meV_per_atom": 58, "magnetic_order": "antiferromagnetic"}, "notes_on_the_results": {"notes": ["The free electrons' plasma energy is 3.08 eV (3.5 across c and 1.9 along c). The plasmon is given for light polarised across c, where the crystal conducts best. That polarisation's ε₁ first rises through zero at 1.33 eV, but with an ε₂ of 17 that is too damped to count as a plasmon. The lowest zero that is sharp, or has little loss, is the plasmon at 19.46 eV.", "Up to 8 eV, the mean ε₂ of the transitions between bands has a local peak of 25 at 5.1 eV. For light polarised across c, the ε₂ of the transitions between bands is already over 1 at 0.3 eV, the lowest energy that is looked at, so no onset is given. A clear window, in which it stays under 1 just above the plasmon, is looked for only where the plasmon lies under 5 eV.", "Between 0.5 and 5 eV, a small sphere of it in water absorbs with its most prominent peak at 1.84 eV, where its cross-section for each volume is 7.5 μm² per μm³ and ε is 4.7 + 12i for the polarisation that absorbs most. By 5 eV that cross-section has risen further, to 22. The sphere's plasmon needs ε₁ near −3.5 and a small ε₂.", "From 0.42 eV to 1.50 eV, ε₁ is negative for one polarisation and positive for another, and that is the widest of several such stretches. But to count as hyperbolic it has to be larger in size than ε₂ in both, and no such range is 0.05 eV wide. Within that stretch it comes nearest at 0.80 eV, where ε is −6.8 + 34i across c and 6.6 + 12i along c.", "The order of its spins splits polarisations that the structure makes alike, so its contrast between polarisations and any hyperbolic range may owe something to that order, and aren't given as values.", "The remaining notes are on the crystal's structure and ground state.", "In its magnetic order, a distortion strains the crystal by up to 0.6%, which is averaged out in the structure that is given."]}, "run_times": {"this_property": ["r²SCAN single point with independent-particle optics (16 atoms, 400 k-points, 88 empty bands, spin-polarised): 19 min on 16 vCPUs (AMD EPYC)."]}}